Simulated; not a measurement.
{"material": "amorphous Si₇₀Ca₃₀ oxide", "nominal_atomic_percent": {"Ca": 11.11, "O": 62.96, "Si": 25.93}, "how_its_cells_were_made": "The learned potential PET-MAD-S 1.6 cooled 6 melts of about 100 atoms (starting temperature 3900 to 4500 K) at 85 to 98 K/ps, with its pressure corrected to DFT's, to 45% of their starting temperature, and then to 300 K in a few ps. VASP, in r²SCAN+rVV10 without spin, then relaxed each glass's atoms and volume at 0 K. Springs kept the hot anions from pairing. So fast a quench leaves more disorder than a real glass has, and the composition may really crystallise or unmix.", "cell": "Number 6 of 6. One cell's values scatter about the glass's.", "atoms_in_the_cell": {"Ca": 12, "O": 64, "Si": 26}, "structure": {"method": "A learned potential's quench, last relaxed in r²SCAN+rVV10 by our DFT code.", "cubic_cell_side_angstrom": 11.212, "positions_angstrom": {"Ca": [[4.55, 5.17, 10.03], [0.84, 0.9, 0.54], [6.97, 3.55, 3.73], [4.03, 7.01, 2.69], [0.69, 8.65, 2.3], [10.54, 2.45, 4.4], [9.99, 7.23, 8.5], [4.11, 9.13, 5.58], [1.22, 4.96, 0.85], [0.76, 10.41, 6.99], [6.46, 6.67, 5.32], [9.51, 9.4, 11.1]], "O": [[1.29, 7.26, 4.79], [5.84, 8.55, 4.09], [9.76, 2.56, 9.66], [2.43, 4.96, 10.1], [5.75, 3.94, 0.75], [2.07, 6.47, 7.16], [9.73, 7.18, 11.01], [5.69, 8.79, 9.66], [8.84, 9.11, 8.87], [8.26, 9.59, 4.47], [0.68, 9.53, 11.21], [2.67, 9.08, 7.36], [9.96, 6.08, 2.25], [5.18, 2.26, 10.03], [8.75, 5.14, 9.31], [0.27, 4.59, 3.73], [8.16, 2.23, 2.46], [10.49, 11.12, 8.35], [2.98, 9.0, 3.21], [9.47, 0.77, 0.53], [10.04, 4.59, 0.22], [5.09, 6.41, 0.66], [7.05, 3.93, 7.95], [3.96, 0.12, 2.25], [2.83, 0.02, 4.55], [3.97, 7.13, 8.74], [2.64, 4.94, 2.6], [9.66, 0.32, 3.34], [9.63, 9.22, 2.11], [6.0, 4.45, 5.56], [6.53, 10.9, 3.01], [2.31, 4.77, 5.27], [1.36, 10.89, 2.34], [1.44, 7.77, 9.36], [1.92, 2.59, 3.83], [4.32, 10.99, 10.24], [3.3, 1.33, 8.46], [6.52, 1.99, 6.24], [4.59, 3.47, 7.63], [0.73, 1.15, 5.67], [1.93, 3.42, 7.93], [10.84, 9.27, 4.39], [3.26, 2.08, 5.97], [8.12, 11.15, 7.07], [8.21, 0.29, 9.62], [6.34, 6.29, 8.92], [10.01, 6.72, 4.73], [5.73, 8.12, 6.99], [5.7, 0.38, 8.08], [1.58, 7.19, 0.83], [7.72, 5.71, 0.84], [5.57, 9.75, 0.87], [10.87, 2.2, 2.13], [8.19, 6.3, 7.04], [6.05, 10.71, 5.56], [7.63, 2.55, 10.88], [9.01, 4.32, 4.24], [1.2, 2.79, 10.57], [0.02, 4.65, 9.08], [5.89, 1.25, 1.1], [10.98, 8.28, 6.79], [6.1, 5.52, 2.94], [3.3, 8.79, 10.97], [3.86, 6.9, 5.1]], "Si": [[1.46, 3.88, 9.43], [10.04, 5.42, 3.75], [6.19, 5.48, 1.35], [5.48, 11.08, 1.81], [9.91, 4.16, 9.86], [7.59, 5.44, 8.2], [1.89, 4.24, 3.8], [8.98, 10.63, 8.39], [6.68, 9.87, 4.26], [6.11, 2.49, 0.14], [11.04, 7.86, 5.27], [6.02, 3.47, 6.79], [2.53, 7.68, 8.14], [6.62, 0.44, 6.76], [5.51, 7.67, 8.48], [2.13, 1.44, 4.99], [9.55, 9.91, 3.53], [9.3, 5.99, 0.75], [8.78, 1.53, 10.44], [2.45, 6.36, 5.59], [1.71, 8.32, 10.89], [4.67, 0.93, 9.2], [2.75, 10.57, 3.03], [9.46, 1.44, 2.09], [3.22, 2.62, 7.47], [4.71, 9.49, 10.72]]}}, "density": {"method": "The volume that VASP's r²SCAN+rVV10 gave after the learned potential's quench.", "known_error": "It was 4% from the measured density (root mean square) in 45 oxide glasses and dense films.", "g_per_cm3": 2.63}, "thermal_conductivity": {"method": "Calculated by the harmonic theory of Allen and Feldman, in r²SCAN+rVV10 without spin, by our plane-wave PAW DFT code. That relaxed the cell's atoms again at its volume, to 0.003 eV/Å, and found its force constants by perturbation theory, at 500 eV and Γ. They were interpolated to 4×4×4 wavevectors, with the long-ranged forces of the Born charges. A mode's diffusivity sums its couplings to the others by the heat flux, and we gave that sum's delta function a Gaussian's standard deviation of 1.3 meV, which is four spacings of the lower half of the modes. The modes have Bose–Einstein statistics, and the structure is frozen at every temperature. Anharmonicity, the long free paths of sound waves, any electrons' heat and a film's interfaces are left out.", "known_error": "It usually reads low, and it failed its check on films. For about 55 bulk oxide glasses at room temperature, it gave a median 0.8 of the measured value, and 0.65 to 1.1 for eight in ten. About a quarter of those were measured as diffusivities, which we multiplied by our own heat capacities. For 19 oxide and nitride films the median was 0.8 too, but that range was 0.5 to 1.6, and it predicted the changes between one laboratory's films no better than assuming none. In–Zn and In–Ga–Zn oxides read 0.45 to 0.75, and no oxide of Hf or Zr could be checked. Other temperatures are nearly unchecked, and the cold values can be much lower still, as Si₃N₄'s was at 100 K.", "cautions": ["Some of these results are doubtful; see the notes after them."], "at_300_k_w_per_m_k": 0.849, "along_x_y_and_z_at_300_k_w_per_m_k": [0.784, 0.867, 0.896], "by_temperature_w_per_m_k": {"100 K": 0.454, "150 K": 0.612, "200 K": 0.719, "250 K": 0.793, "300 K": 0.849, "400 K": 0.924, "500 K": 0.971, "600 K": 1.0}, "notes_on_the_results": {"cautions": ["In this cell, some interpolated modes away from Γ are imaginary, and are left out."]}}, "dielectric_response": {"method": "Perturbation theory in r²SCAN+rVV10 by our DFT code, on a shifted 2×2×2 mesh, with the ions' part from the harmonic modes at Γ. One soft mode can dominate that part in a cell.", "known_error": "These weren't themselves checked against measurements. In 356 oxide cells both constants were a median 2% above those of a method in VASP, whose static constant erred by about 25% against measured oxides. That one was 1.6 to 1.8 times too high for five of nine films with much La or Zr, and only 0.4 to 0.6 of the four highest measured constants, those of Nb₂O₅, SrTa₂O₆, LaLuO₃ and a bismuth borate.", "electronic_dielectric_constant": 2.5, "static_dielectric_constant": 7.48, "mean_born_charges_e": {"Ca": 2.34, "O": -1.72, "Si": 3.15}}, "run_times": ["r²SCAN+rVV10 relaxation, perturbation theory with a field and Allen–Feldman sums in our DFT code (102 atoms): 462 s on 16 vCPUs (AMD EPYC)."]}